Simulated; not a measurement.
{"formula": "CoGeO3", "space_group": "C2/c", "property": "refractive index and optical absorption", "method": {"name": "r²SCAN+U by independent particles, moved to HSE06's gap, without excitons, local fields, phonons or spin–orbit coupling", "program": "dft", "known_error": "We have no test on magnets, and in our tests on 54 other crystals with direct gaps over 1.2 eV, it missed the refractive index measured below the gap by 3% on average."}, "notes": ["In a magnet one shift for all transitions is crude, and those within an ion's own shell, which colour many such crystals, are missing.", "The onsets share the error of HSE06's gap. In our tests on 44 magnetic insulators of 3d metals, HSE06 missed the measured gap, mostly an edge of absorption, by 0.7 eV on average, and was usually too wide.", "The remaining notes are on the crystal's structure and ground state.", "A real form can lie above another if it is made at high pressure or temperature. DFT can also misrank two forms, as r²SCAN puts rutile above anatase, and hcp Co above bcc.", "In our tests on oxides, the gap in r²SCAN with a U missed measured ones by 0.5 eV on average, and was about as often too wide as too narrow.", "r²SCAN+U can choose the wrong magnetic order, or give one to a crystal that really has none."], "values": {"refractive_index_at_long_wavelengths": 1.92, "electronic_permittivity": 3.67, "refractive_index_at_589_nm": 1.96, "refractive_index_at_589_nm_by_polarisation": {"at 26° from a": 1.94, "along b": 1.95, "at 37° from c": 1.98}, "birefringence_at_long_wavelengths": 0.043, "birefringence_at_589_nm": 0.045, "abbe_number": 31, "onset_of_direct_absorption_at_1_per_μm_eV": 3.98, "onset_above_band_gap_eV": 1.05, "onset_of_direct_absorption_at_10_per_μm_eV": 4.8, "direct_absorption_at_589_nm_per_μm": 0, "efficiency_of_an_ideal_solar_cell_0.5_μm_thick_by_direct_absorption_percent": 0.4}, "structure": {"cell": {"a": 9.638, "b": 9.051, "c": 5.184, "beta": 101.18}, "sites": [["Co", "4e", 0, 0.0923, 0.25], ["Co", "4e", 0, 0.731, 0.25], ["Ge", "8f", 0.1984, 0.4063, 0.2875], ["O", "8f", 0.1176, 0.2564, 0.1178], ["O", "8f", 0.1172, 0.0908, 0.635], ["O", "8f", 0.139, 0.4326, 0.5931]], "relaxed_in": "r²SCAN+U (U = 2.3 eV on Co)", "starting_structure": "a measured one from the Crystallography Open Database"}, "ground_state": {"method": "r²SCAN+U", "program": "dft", "energy_above_hull_meV_per_atom": 12, "magnetic_order": "antiferromagnetic"}, "notes_on_the_results": {"notes": ["Every transition is moved up by 0.78 eV, which makes the least direct gap 2.94 eV, as in HSE06. That is also its band gap, to within 0.02 eV.", "The transition across r²SCAN+U's least direct gap is forbidden or nearly so: its Kane energy 2|p|²/m is under 0.01 eV. The first transition at that point whose mean Kane energy is 1 eV or more lies 1.66 eV higher.", "Direct absorption that is under 1 per μm, but can still matter in a thick piece, begins at the least direct gap of 2.94 eV.", "Some polarisation reaches 1 per μm at 3.92 eV, and at 4.09 eV all of them do, a spread of 0.17 eV. The first polarisation lies along b and the last at 23° from a, 90° apart.", "Up to 10 eV, the mean ε₂, smoothed, has a peak of 3.0 at 8.0 eV.", "Sunlight (AM1.5G) offers 2.2 mA/cm² above the band gap of 2.93 eV, of which a film 500 nm thick on a mirror, with no reflection at its front, absorbs 0.2. With only the radiative loss of a perfect absorber with that gap, a film's efficiency would be 0.4%.", "The remaining notes are on the crystal's structure and ground state.", "Another structure of this formula, one built by analogy with a form of MnGeO₃, in space group R-3, lies 8 meV per atom below the crystal."]}, "run_times": {"this_property": ["HSE06 single point with band energies (40 atoms, 16 k-points, bands at 1 k-point, spin-polarised): 77 s on 32 vCPUs (AMD EPYC).", "r²SCAN+U single point with independent-particle optics, 2 runs (40 atoms, 96 k-points, spin-polarised): 1.9 min (1 k-point for the optics, 94 empty bands) and 82 min (143 empty bands) on 16 vCPUs (AMD EPYC).", "Together these used 23 vCPU-hours."]}}